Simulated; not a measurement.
{"formula": "GeSiO4", "space_group": "I-4", "property": "surface energy and band edges", "of": {"face": "(1 1 2)", "terminations": ["O, with 2 O at 0.57 Å beneath it as cut", "O, with GeSi at 1.56 Å beneath it as cut"]}, "method": {"name": "r²SCAN on a slab, with HSE06 for the band edges that are marked so", "program": "dft", "known_error": "In our tests on ten faces, ionisation energies were on average 0.4 eV off in HSE06 and 0.8 in r²SCAN, and up to 1.1 and 1.7 too low (MgO), and seven faces' affinities 0.3 and 0.4 eV off on average, and up to 0.9 and 1.2; the surface energy is untested."}, "notes": ["The cut parts groups that share a corner in the crystal, and leaves the bridging O on only one of them. Such a face may bond again in a way that wasn't found, and lie much lower.", "The band edges are the crystal's own, and leave out the face's states in the gap, which either side may hold.", "The cut parts a slightly buckled plane of atoms, and a face that ends in the whole plane can have very different values.", "The cut breaks 5.6 Ge–O (1.74 Å) bonds per nm², for the two new faces together.", "The slab's two sides differ, so its energy and stress are their means, and any pair of numbers is in the order of the terminations.", "The slab is bare and stoichiometric. A learned potential (PET-OMat) chose its cut and starting positions, from which r²SCAN relaxed it, with its middle held. A reconstruction may have been missed.", "The remaining notes are on the crystal's structure and ground state.", "The gap in r²SCAN is typically 20 to 30% too narrow, by our tests."], "caution": "Some of these results are doubtful; see the notes after them.", "values": {"mean_surface_energy_J_per_m2": 1.43, "ionisation_energy_eV": [9.95, 8.93], "electron_affinity_eV": [4.37, 3.35], "ionisation_energy_hse06_eV": [10.87, 9.81], "electron_affinity_hse06_eV": [4.07, 3.0], "filled_surface_states_above_valence_top_eV": 2.61, "empty_surface_states_below_conduction_bottom_eV": 0.87, "mean_tensile_surface_stress_averaged_over_directions_N_per_m": -0.3, "outer_atoms_move_out_from_slab_middle_A": [{"O": -0.32}, {"O": -0.89}]}, "structure": {"cell": {"a": 4.965, "c": 7.439}, "sites": [["Ge", "2a", 0, 0, 0], ["Si", "2c", 0, 0.5, 0.25], ["O", "8g", 0.1288, 0.2606, 0.1294]], "relaxed_in": "r²SCAN", "starting_structure": "a calculated one from the Alexandria database", "slab": {"atoms": 42, "thickness_A": 17.9, "surface_cell": {"a": 5.11, "b": 7.02, "gamma": 90.0}}}, "ground_state": {"method": "r²SCAN", "program": "dft", "energy_above_hull_meV_per_atom": 50, "magnetic_order": "none"}, "notes_on_the_results": {"notes": ["Relaxing forms new Ge–O bonds of 1.80 Å in place of severed ones.", "It moves O atoms by up to 2.3 Å, so the values are of a face that has rearranged, and may no longer end as it was cut.", "The face's states suggest that broken Ge–O bonds are left dangling, and a face that rebonds can have a far lower energy and other band edges."]}, "run_times": {"this_property": ["The learned potential PET-OMat, first guess at the structure, which DFT may not use (6 atoms): 10 s on 4 vCPUs (Intel Xeon).", "The learned potential PET-OMat, screening and relaxations of candidate slabs, 4 runs (at most 128 atoms): from 73 s (1 face) to 4.6 min (12 faces) on 16 vCPUs, summing to 9.7 min.", "r²SCAN relaxation in a fixed cell, 2 runs (30 atoms, 12 k-points, cell with vacuum): 31 s (6 steps) and 47 s (7 steps) on 4 vCPUs (AMD EPYC 9R45).", "r²SCAN relaxation in a fixed cell, 2 runs (12 k-points, cell with vacuum): 56 s (48 atoms, 11 steps) and 64 s (42 atoms, 12 steps) on 16 vCPUs (AMD EPYC).", "r²SCAN single point, 9 runs: from 7 s (6 atoms, 120 k-points) to 61 s (6 atoms, 1,936 k-points) on 4 vCPUs, summing to 3.0 min.", "r²SCAN single point, 13 runs: from 18 s (48 atoms, 15 k-points, cell with vacuum) to 4.1 min (72 atoms, 66 k-points, cell with vacuum) on 16 vCPUs (AMD EPYC), summing to 18 min.", "r²SCAN single point with band energies, 2 runs (cell with vacuum): 51 s (42 atoms, 12 k-points, bands at 29 k-points) and 56 s (48 atoms, 15 k-points, bands at 22 k-points) on 16 vCPUs (AMD EPYC).", "r²SCAN single point with band energies, 2 runs (6 atoms, bands at 1 k-point): 5 s (4×4×4 k-mesh) and 7 s (75 k-points) on 4 vCPUs (AMD EPYC).", "HSE06 single point with band energies (6 atoms, 4×4×4 k-mesh, bands at 1 k-point): 12 s on 16 vCPUs (Intel Xeon).", "HSE06 single point (30 atoms, 6 k-points, cell with vacuum): 3.8 min on 16 vCPUs (AMD EPYC).", "Together these used 9.8 vCPU-hours.", "These runs were for 5 cuts of its faces together."]}}